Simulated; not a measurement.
{"formula": "Mo2Cr4Ge3C3", "space_group": "C2/c", "property": "electric field gradients and quadrupole couplings", "method": {"name": "r²SCAN", "program": "dft", "known_error": "In our tests on 74 crystals, none a known magnet or with a U, 83 quadrupole couplings lay typically 10% from the measured ones, but small ones can be far off, and in four salts with nearly degenerate d orbitals Fe's Mössbauer splittings were mostly 1.6 to 3 times too large."}, "notes": ["The gradients are for atoms at rest. Vzz is the tensor's principal value of largest size. A coupling is the size of eQVzz/h, for the isotope's tabulated quadrupole moment Q (Stone, IAEA, INDC(NDS)-0833, 2021). A site's number counts its element's sites in the structure's order.", "The gradients are those of the magnetic state, whose order, uneven filling of the orbitals or slight distortion can give a site a gradient or an asymmetry that the structure's symmetry forbids. Where it makes a site's atoms differ, the largest is given. An NQR line leaves out the hyperfine field of that order, which would split it.", "The remaining notes are on the crystal's structure and ground state.", "r²SCAN puts the magnetic metals Cr, Fe and Co too low in energy beside many of their compounds, so one that has been made can seem unstable, most of all where that element is among its competing phases.", "r²SCAN can give a metal moments that are too large, or that the real one lacks, and can choose the wrong order."], "caution": "Some of these results are doubtful; see the notes after them.", "structure": {"cell": {"a": 9.067, "b": 5.266, "c": 12.822, "beta": 103.38}, "sites": [["Mo", "8f", 0.0597, 0.0856, 0.9163], ["Cr", "8f", 0.1134, 0.4194, 0.0927], ["Cr", "8f", 0.2188, 0.4141, 0.4069], ["Ge", "4e", 0, 0.5847, 0.25], ["Ge", "8f", 0.1649, 0.0829, 0.251], ["C", "4c", 0.25, 0.25, 0], ["C", "8f", 0.0862, 0.2575, 0.5001]], "relaxed_in": "r²SCAN", "starting_structure": "a calculated one from the Open Quantum Materials Database"}, "values": {"sites": {"Mo": {"Vzz_1e21_V_per_m2": -1.97, "asymmetry": 0.39, "isotope": "95Mo", "quadrupole_coupling_size_MHz": 1.05, "highest_NQR_line_MHz": 0.306}, "Cr1": {"Vzz_1e21_V_per_m2": 0.85, "asymmetry": 0.87, "Vzz_axis": "at 28° to its shortest bond (to C)", "isotope": "53Cr", "quadrupole_coupling_size_MHz": 3.09, "highest_NQR_line_MHz": 1.73}, "Cr2": {"Vzz_1e21_V_per_m2": -0.96, "asymmetry": 0.77, "Vzz_axis": "at 64° to its shortest bond (to C)", "isotope": "53Cr", "quadrupole_coupling_size_MHz": 3.48, "highest_NQR_line_MHz": 1.9}, "Ge1": {"Vzz_1e21_V_per_m2": -18.4, "asymmetry": 0.1, "isotope": "73Ge", "quadrupole_coupling_size_MHz": 87.3, "highest_NQR_line_MHz": 14.5}, "Ge2": {"Vzz_1e21_V_per_m2": -18.9, "asymmetry": 0.14, "isotope": "73Ge", "quadrupole_coupling_size_MHz": 89.6, "highest_NQR_line_MHz": 14.9}, "C1": {"Vzz_1e21_V_per_m2": -1.68, "asymmetry": 0.3}, "C2": {"Vzz_1e21_V_per_m2": 0.68, "asymmetry": 0.07}}}, "ground_state": {"method": "r²SCAN", "program": "dft", "energy_above_hull_meV_per_atom": 41, "magnetic_order": "antiferromagnetic"}, "notes_on_the_results": {"notes": ["By Löwdin's projections, Cr1's d orbitals hold 5.02 electrons, and dxy + dx²−y² − (dxz + dyz)/2 − dz² is +0.06, with z along the axis of Vzz; Cr2's d orbitals hold 5.03 electrons, and dxy + dx²−y² − (dxz + dyz)/2 − dz² is −0.06, with z along the axis of Vzz. These counts move charge from anions to cations, so they compare only between sites with like neighbours, and to about 0.03 electron. A positive imbalance makes Vzz more positive, but uneven p orbitals, which aren't counted, often outweigh it.", "At Mo, Ge1, Ge2, C1 and C2, a coarser mesh of k-points may change the gradient by up to a quarter, or by 0.04 × 10²¹ V/m² where it is small.", "Where the asymmetry is near 1, Vzz's sign and axis say little.", "The remaining notes are on the crystal's structure and ground state.", "Against the structure on which the magnetic orders were first compared, the lowest one's relaxation strains the crystal by up to 2.4% and shifts atoms by up to 0.13 Å."]}, "run_times": {"this_property": ["r²SCAN single point with electric field gradients, 2 runs (24 atoms, spin-polarised): 3.5 min (288 k-points) and 13 min (720 k-points) on 16 vCPUs (Intel Xeon).", "r²SCAN single point (24 atoms, 288 k-points, spin-polarised): 1.7 min on 16 vCPUs (AMD EPYC).", "Together these used 4.9 vCPU-hours."]}}